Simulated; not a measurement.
{"formula": "Mg2RuO4", "space_group": "P4_122", "property": "surface energy and band edges", "of": {"face": "(0 0 1)", "terminations": ["Mg, with MgRuO4 at 1.05 Å beneath it as cut", "MgRuO4, with Mg at 1.05 Å beneath it as cut"]}, "method": {"name": "r²SCAN on a slab, with HSE06 for the band edges that are marked so", "program": "dft"}, "notes": ["Those differ slightly, which adds to the error of any difference between the runs, and can by itself fail a check.", "The cut breaks 11.1 Mg–O (1.96 to 2.07 Å) and 5.5 Ru–O (2.04 Å) bonds per nm², for the two new faces together.", "The slab's two sides differ, so its energy and stress are their means, and any pair of numbers is in the order of the terminations.", "The slab is bare and stoichiometric. A learned potential (PET-OMat) chose its cut and starting positions, from which r²SCAN relaxed it, with its middle held.", "The remaining notes are on the crystal's structure and ground state.", "r²SCAN can choose the wrong magnetic order, or give one to a crystal that really has none."], "caution": "Some of these results are doubtful; see the notes after them.", "structure": {"cell": {"a": 6.006, "c": 8.396}, "sites": [["Mg", "4a", 0, 0.2555, 0], ["Mg", "4c", 0.2374, 0.2374, 0.375], ["Ru", "4b", 0.5, 0.2623, 0], ["O", "8d", 0.0352, 0.2616, 0.7546], ["O", "8d", 0.2539, 0.4932, 0.993]], "relaxed_in": "r²SCAN", "starting_structure": "a calculated one from the Alexandria database", "slab": {"atoms": 168, "thickness_A": 25.2, "surface_cell": {"a": 8.49, "b": 8.49, "gamma": 90.0}}}, "values": {"mean_surface_energy_J_per_m2": null, "ionisation_energy_eV": null, "electron_affinity_eV": null}, "ground_state": {"method": "r²SCAN", "program": "dft", "energy_above_hull_meV_per_atom": 35, "magnetic_order": "antiferromagnetic"}, "notes_on_the_results": {"notes": ["The slab, or the cell that it's set against, may not have kept the crystal's state of spins and orbitals, since the slab has under a quarter of that cell's gap. So its figures are unreliable, and none is given as a value.", "The remaining notes are on the crystal's structure and ground state.", "Without a U, the gap in r²SCAN of a compound with moments on an open d shell can be several times too narrow.", "The ground state leaves out spin–orbit coupling, which is strong on Ru, and can change or remove the moments, and with them the order and any gap."], "on_the_method": {"known_error": "None applies, since it gives no value."}}, "run_times": {"this_property": ["The learned potential PET-OMat, first guess at the structure, which DFT may not use (56 atoms): 16 s on 4 vCPUs (AMD EPYC).", "The learned potential PET-OMat, screening and relaxations of candidate slabs, 6 runs: from 8 s (at most 96 atoms) to 8.7 min (at most 200 atoms, 7 faces) on 16 vCPUs (AMD EPYC), summing to 16 min.", "r²SCAN single point, 22 runs (spin-polarised): from 82 s (112 atoms, 4 k-points, cell with vacuum) to 74 min (168 atoms, 12 k-points, cell with vacuum) on 16 vCPUs (Intel Xeon), summing to 5.3 h.", "r²SCAN single point, 4 runs (168 atoms, spin-polarised, cell with vacuum): from 23 min to 78 min (both of those: 35 k-points) on 32 vCPUs (Intel Xeon), summing to 2.9 h.", "r²SCAN single point, 5 runs (spin-polarised): from 39 s (56 atoms, 80 k-points) to 7.9 min (112 atoms, 16 k-points, cell with vacuum) on 16 vCPUs, summing to 15 min.", "r²SCAN single point (112 atoms, 49 k-points, spin-polarised, cell with vacuum): 7.4 min on 32 vCPUs (AMD EPYC).", "r²SCAN relaxation in a fixed cell, 2 runs (112 atoms, 9 k-points, spin-polarised, cell with vacuum): 5.7 min (7 steps) and 9.5 min (10 steps) on 16 vCPUs (AMD EPYC).", "r²SCAN relaxation in a fixed cell (112 atoms, 9 k-points, spin-polarised, cell with vacuum, 10 steps): 17 s on one H100 GPU.", "r²SCAN relaxation in a fixed cell (112 atoms, 25 k-points, spin-polarised, cell with vacuum, 3 steps): 98 min on 16 vCPUs (AMD EPYC).", "r²SCAN relaxation in a fixed cell (168 atoms, 25 k-points, spin-polarised, cell with vacuum, 10 steps): 31 min on 32 vCPUs (Intel Xeon).", "r²SCAN relaxation in a fixed cell, 9 runs (spin-polarised, cell with vacuum): from 4.8 min (112 atoms, 9 k-points, 7 steps) to 27 min (168 atoms, 25 k-points, 8 steps) on 16 vCPUs, summing to 1.7 h.", "r²SCAN single point with band energies (168 atoms, 49 k-points, bands at 20 k-points, spin-polarised, cell with vacuum): 26 min on 32 vCPUs (Intel Xeon).", "r²SCAN single point with band energies, 6 runs (spin-polarised): from 22 s (56 atoms, 36 k-points, bands at 1 k-point) to 22 min (168 atoms, 12 k-points, bands at 17 k-points, cell with vacuum) on 16 vCPUs, summing to 74 min.", "HSE06 single point with band energies (56 atoms, 8 k-points, bands at 4 k-points, spin-polarised): 1.9 min on 32 vCPUs (Intel Xeon).", "HSE06 single point, 2 runs (112 atoms, 9 k-points, spin-polarised, cell with vacuum): 25 to 41 min each on 32 vCPUs (Intel Xeon).", "HSE06 single point, 4 runs (112 atoms, 4 k-points, spin-polarised, cell with vacuum): 10 to 27 min each on 16 vCPUs (Intel Xeon), summing to 84 min.", "Together these used 356 vCPU-hours and 17 s of an H100.", "These runs were for 6 cuts of its faces together."]}}